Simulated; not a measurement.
{"formula": "TiAuZn4", "space_group": "P6/mmm", "property": "Mössbauer parameters", "of": {"nucleus": "197Au"}, "method": {"name": "r²SCAN", "program": "dft", "known_error": "Those of linear gold(I) were 11 to 38% too small, and those of square-planar gold(III) up to 1.9 mm/s off, most of all where the measured one is near zero. These runs use the DFT code's usual PAW data, as the ground state did."}, "notes": ["The hyperfine field rests on the calculated magnetic order, leaves out its orbital and dipolar parts, which can be as large, and isn't given as a value. It has hardly been tested at this nucleus, and may be several times off.", "Spin–orbit coupling is left out, which can move the gradients at and beside Au. In our tests it moved some heavy elements' by next to nothing, and Bi's in Bi₂Se₃ by over half.", "The gradients are those of the magnetic state, whose order, uneven filling of the orbitals or slight distortion can give a site a gradient or an asymmetry that the structure's symmetry forbids."], "caution": "The crystal's structure or ground state is in some doubt; see the notes after the results.", "structure": {"cell": {"a": 4.263, "c": 5.708}, "sites": [["Ti", "1a", 0, 0, 0], ["Au", "1b", 0, 0, 0.5], ["Zn", "4h", "1/3", "2/3", 0.2425]], "relaxed_in": "r²SCAN", "starting_structure": "a calculated one from the Alexandria database"}, "values": {"sites": {"Au": {"isomer_shift_mm_per_s": null, "quadrupole_splitting_mm_per_s": -2.23, "Vzz_1e21_V_per_m2": -21.0, "asymmetry": 0.01, "Vzz_axis": "along c (towards a neighbouring Ti)", "contact_hyperfine_field_T": null}}}, "ground_state": {"method": "r²SCAN", "program": "dft", "energy_above_hull_meV_per_atom": 30, "magnetic_order": "antiferromagnetic"}, "notes_on_the_results": {"notes": ["The parameters are for atoms at rest. Velocities are for the γ ray of 77.3 keV. The splitting has the sign of eQVzz, for the ground level's tabulated quadrupole moment Q of +547 mb (Stone, IAEA, INDC(NDS)-0833, 2021).", "At Au the isomer shift comes out as +2.17 mm/s.", "At Au the calculation gives a contact hyperfine field of size 1.9 T.", "By Löwdin's projections in the DFT code, Au's d orbitals hold 9.72 electrons, and dxy + dx²−y² − (dxz + dyz)/2 − dz² is +0.05, with z along the axis of Vzz. These counts move charge from anions to cations, so they compare only between sites with like neighbours, and to about 0.03 electron. A positive imbalance makes Vzz more positive, but uneven p orbitals, which aren't counted, often outweigh it.", "The isomer shift is against a source in Pt, from the density at the nucleus by a straight line that is fitted to the measured shifts of 12 sites. It misses those by nearly a fifth of their range, so the shift isn't given as a value.", "The remaining notes are on the crystal's structure and ground state.", "Only some starts reach its moments, and DFT often gives such a metal moments that the real one lacks, so this one's may not be real."]}, "run_times": {"this_property": ["r²SCAN single point with electric field gradients (12 atoms, 1,056 k-points, spin-polarised): 42 s on 16 vCPUs (Intel Xeon).", "r²SCAN single point with electric field gradients on a coarser k-mesh as a check (12 atoms, 480 k-points, spin-polarised): 2.6 min on 4 vCPUs (Intel Xeon).", "r²SCAN single point (12 atoms, 648 k-points, spin-polarised): 52 s on 16 vCPUs (AMD EPYC).", "Together these used 36 vCPU-minutes."]}}